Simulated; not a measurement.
{"formula": "Sr3Sc(BO3)3", "space_group": "R-3", "property": "relaxed structure and formation energy", "method": {"name": "r²SCAN", "program": "dft", "known_error": "On oxides and halides in our tests, it missed measured formation enthalpies by 0.07 eV per atom and volumes by 1% on average. Its competing phases and elements may have used any of our builds. Put on one zero, their energies agreed within 0.13 meV per atom in nine of ten, but about one magnetic run in fifty ended in another state."}, "notes": ["A learned potential took the relaxation's first steps, and DFT finished it. No distortion of lower symmetry was looked for, except any that an order of spins or orbitals brings, so the crystal may be unstable against one.", "The hull is built from a list of measured and predicted phases of these elements, in the same method. Most of those were relaxed by a learned potential and then loosely by DFT, which in a few left the potential's cell as it was.", "In our tests the cohesive energies of 22 transition metals missed by 0.4 eV per atom on average, and a compound carries its elements' errors in proportion.", "A label such as Sc1 counts that element's sites, in the structure's order.", "Our list of phases has no other structure of this formula, so none was compared.", "The gap in r²SCAN is typically 20 to 30% too narrow, by our tests."], "values": {"formation_energy_eV_per_atom": -3.181, "energy_above_hull_meV_per_atom": 0, "cohesive_energy_eV_per_atom": 6.53, "band_gap_eV": 5.3, "gap_is_direct": false, "least_direct_gap_eV": 5.34, "density_g_per_cm3": 4.13, "volume_Å3_per_atom": 12.18, "magnetic_order": "none", "dimensions_of_bonding": 3, "is_polar": false, "nearest_neighbours_Å": {"B–O": 1.36, "Sc–O": 2.08, "Sr–O": 2.51}, "neighbours": {"Sr": "9 O at 2.51 to 2.83 Å", "Sc1": "6 O at 2.14 Å [ScO₆ octahedron]", "Sc2": "6 O at 2.08 Å [ScO₆ octahedron, angles 86 to 94°]", "B": "3 O (1 at 1.36 and 2 at 1.39 Å)", "O1": "1 B at 1.36 Å and 4 Sr at 2.51 to 2.83 Å", "O2": "1 B at 1.39 Å, 1 Sc at 2.14 Å (B–O–Sc 114°) and 2 Sr at 2.53 and 2.75 Å", "O3": "1 B at 1.39 Å, 1 Sc at 2.08 Å (B–O–Sc 135°) and 3 Sr (1 at 2.70, 1 at 2.75 and 1 at 2.77 Å)"}, "shortest_distances_of_other_pairs_Å": {"Sr–B": 2.9, "Sr–Sc": 3.39, "Sr–Sr": 3.81}, "lowest_mixture_of_other_formulas": [{"formula": "Sr3(BO3)2", "space_group": "R-3c", "share_of_atoms": 0.516, "formation_energy_eV_per_atom": -3.097, "structure_is_from": "the Materials Project"}, {"formula": "Sr2Sc2(B2O5)(BO3)2", "space_group": "P-1", "share_of_atoms": 0.445, "formation_energy_eV_per_atom": -3.169, "structure_is_from": "the Materials Project"}, {"formula": "Sc2O3", "space_group": "Ia-3", "share_of_atoms": 0.039, "formation_energy_eV_per_atom": -3.857, "structure_is_from": "the Materials Project"}], "energy_above_that_mixture_meV_per_atom": -22}, "measured": ["Measured at an unlisted temperature: a = 12.135 Å and c = 9.184 Å (Thompson and Keszler, Chemistry of Materials 6, 2005, 1994; COD 4001739). The relaxed volume is 0.2% smaller. In the measured cell, the relaxed fractional coordinates put every atom within 0.02 Å of its measured place.", "Measured: volume 12.20 Å³/atom (diffraction)."], "structure": {"cell": {"a": 12.119, "c": 9.193}, "sites": [["Sr", "18f", 0.0404, 0.4709, 0.3088], ["Sc", "3a", 0, 0, 0], ["Sc", "3b", 0, 0, 0.5], ["B", "18f", 0.0569, 0.1931, 0.2333], ["O", "18f", 0.006, 0.2646, 0.1857], ["O", "18f", 0.0338, 0.8788, 0.1394], ["O", "18f", 0.0526, 0.1645, 0.3799]], "relaxed_in": "r²SCAN", "before_relaxation": {"source": "a measured one from the Crystallography Open Database", "space_group": "R-3", "cell": {"a": 12.135, "c": 9.184}, "sites": [["Sr", "18f", 0.04, 0.4699, 0.3085], ["Sc", "3a", 0, 0, 0], ["Sc", "3b", 0, 0, 0.5], ["B", "18f", 0.0562, 0.1927, 0.2339], ["O", "18f", 0.0047, 0.2637, 0.1865], ["O", "18f", 0.035, 0.8795, 0.1399], ["O", "18f", 0.0522, 0.1644, 0.3809]]}}, "notes_on_the_results": {"notes": ["Through its 9 O, Sr shares faces with 2 Sr and 1 Sc, edges with 5 Sr and 3 B, and corners with 4 Sr, 2 Sc and 3 B. Through its 6 O, Sc1 shares corners with 12 Sr and 6 B. Through its 6 O, Sc2 shares faces with 6 Sr, and corners with 6 B. Through its 3 O, B shares edges with 3 Sr, and corners with 3 Sr and 2 Sc.", "The formation energy is relative to fcc Sr (ferromagnetic in r²SCAN, unlike the real metal; the moments lower that metal by about 8 meV per Sr atom), hcp Sc (ferromagnetic in r²SCAN, unlike the real metal; the moments lower that metal by about 40 meV per Sc atom), α-rhombohedral B and O₂ molecules.", "The relaxed crystal is itself among the listed phases, one from the Materials Project, and the Materials Project or the COD lists a sample in its space group.", "No moments survive from a start with parallel spins.", "The band gap is indirect, from a point near k = (0.67, −0.56, 0.17) to Γ. The least direct gap lies at the zone-boundary point k = (0.5, 0.5, 0). Here k is in the reciprocal axes of the conventional cell."]}, "run_times": {"relaxation_and_ground_state": ["The learned potential PET-MAD, first guess at the structure, which DFT may not use (32 atoms): 11 s on 4 vCPUs (Intel Xeon).", "r²SCAN single point, 2 runs (32 atoms): 8 s (3×3×3 k-mesh, spin-polarised) and 10 s (100 k-points) on 16 vCPUs (AMD EPYC).", "r²SCAN relaxation (32 atoms, 3×3×3 k-mesh, 5 steps): 8 s on 16 vCPUs (AMD EPYC).", "r²SCAN single point with band energies, 3 runs (32 atoms, 3×3×3 k-mesh): from 10 s (bands at 19 k-points) to 16 s (bands at 69 k-points) on 16 vCPUs (AMD EPYC), summing to 37 s.", "Together these used 18 vCPU-minutes."]}}